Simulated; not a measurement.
{"formula": "BAs", "space_group": "F-43m", "property": "a dopant's or impurity's charge states, levels and formation energy", "of": {"defect": "K on B's site"}, "series": ["Guests on B's site in BAs (F-43m)", "K on B's site in different crystals"], "results": {"r²SCAN": {"method": {"name": "r²SCAN supercell at one k-point, searched from several starting structures in PBEsol, corrected for its size, and set against HSE06's band edges, with the energies of the states that are stable or nearly so from a larger supercell of 128 atoms at four k-points", "program": "VASP 6.6.1 for the supercells and the alignment of the band edges, and our DFT code for the host's permittivities, gap in HSE06 and competing phases, with our own scripts for the search, the relaxations and the size correction", "known_error": "As it's run here, against 16 measured levels of s and p elements on a site (12 in Si or Ge), this method was 0.09 eV off on average, or 7% of the gap (34% at worst), where guessing mid-gap is 31% off. That passed our mark. It gave no value for 2 more. The tests of the method as it's run here weren't blind: the calculation, and our rules for which values count, were refined after results on those cases had been seen, though nothing was fitted to them. Formation energies were checked only for 8 interstitial 3d metals in Si, and were 0.43 eV (16%) from measured ones on average, and mostly too low.", "formation_energies": "They are VASP's, all lowered by 0.04 eV, which is our DFT code's difference from it on single points at a charge of 0, each with its own elements. That is because VASP's PAW files here are lighter."}, "values": {"host_band_gap_in_HSE06_eV": 1.83, "stable_charges": [1, 0, -1, -2], "further_charges_may_be_stable": true, "transition_levels": [{"charges": "+1/0", "above_valence_band_eV": null, "below_conduction_band_eV": null}, {"charges": "0/-1", "above_valence_band_eV": 0.97, "below_conduction_band_eV": 0.85}, {"charges": "-1/-2", "above_valence_band_eV": 1.51, "below_conduction_band_eV": 0.32}], "formation_energy_with_fermi_level_at_valence_band_top_eV": {"+1": null, "0": 8.75, "-1": 9.73, "-2": 11.24}, "formation_energy_with_fermi_level_in_mid_gap_eV": 8.75, "growth_for_these_energies": {"favours_the_defect": "most", "chemical_potentials_from_elements_at_0_K_eV": {"K": -1.74, "B": -0.24}, "in_equilibrium_with": ["the phases into which the crystal would decompose, in its place", "elemental As", "solid KAs₁₅ (structure by analogy)", "solid B₆As from the Materials Project"]}, "unpaired_electrons": {"+1": 1, "0": 0, "-1": 1, "-2": 0}, "capture_of_a_carrier": {"check_of_the_relaxation_energy": {"method": "r²SCAN in VASP, on its own structures, corrected for each cell's size", "in_the_first_supercell_at_one_k_point_eV": 0.2, "in_128_atoms_with_four_k_points_eV": 0.08, "note": "If the defect's level is nearly degenerate, those four can hide a real Jahn–Teller distortion, and that cell's value may itself be too low."}, "doubt": "In r²SCAN a larger supercell with four k-points makes the relaxation energy 60% lower. If the defect's level is nearly degenerate, those four can hide a real Jahn–Teller distortion, and that cell's value may itself be too low. Neither cell's value is known to be right. This capture's own is the first cell's, so it and the distance, Huang–Rhys factor, barrier and emission that go with it can't be trusted. The zero-phonon line doesn't depend on it.", "charge_before": -1, "captures": "hole", "zero_phonon_line_eV": 0.97, "relaxation_energy_eV": 0.2, "mean_phonon_energy_meV": 40, "huang_rhys_factor": null, "classical_barrier_to_nonradiative_capture_eV": null, "emission_peak_if_radiative_eV": null, "emission_width_at_300_K_eV": null}}, "bader_charges": {"method": "Bader's partition of r²SCAN's density in our DFT code, on VASP's structures and spins, in units of e. They are usually much smaller than formal charges.", "by_the_cell's_charge": {"+2": {"guest": 0.65, "atom_that_it_replaces": 0.21, "nearest_neighbours": [{"element": "B", "count": 3, "mean_charge": 0.17, "in_the_perfect_crystal": 0.21}, {"element": "As", "count": 4, "mean_charge": -0.34, "in_the_perfect_crystal": -0.21}]}, "+1": {"guest": 0.6, "atom_that_it_replaces": 0.21, "nearest_neighbours": [{"element": "B", "count": 4, "mean_charge": 0.17, "in_the_perfect_crystal": 0.21}, {"element": "As", "count": 4, "mean_charge": -0.32, "in_the_perfect_crystal": -0.21}]}, "0": {"guest": 0.58, "atom_that_it_replaces": 0.21, "nearest_neighbours": [{"element": "B", "count": 4, "mean_charge": 0.15, "in_the_perfect_crystal": 0.21}, {"element": "As", "count": 4, "mean_charge": -0.35, "in_the_perfect_crystal": -0.21}]}, "−1": {"guest": 0.59, "atom_that_it_replaces": 0.21, "nearest_neighbours": [{"element": "B", "count": 4, "mean_charge": 0.14, "in_the_perfect_crystal": 0.21}, {"element": "As", "count": 6, "mean_charge": -0.32, "in_the_perfect_crystal": -0.21}]}, "−2": {"guest": 0.6, "atom_that_it_replaces": 0.21, "nearest_neighbours": [{"element": "B", "count": 4, "mean_charge": 0.11, "in_the_perfect_crystal": 0.21}, {"element": "As", "count": 6, "mean_charge": -0.34, "in_the_perfect_crystal": -0.21}]}}}, "second_code": {"method": "Our DFT code repeated the stable states in r²SCAN as single points on VASP's structures and spins, with its own PAW files and its own energies of the elements. It then searched each for a lower electronic state, with the spin free and the atoms held. The structures, the band edges, any change in a larger supercell and any hydrogen-like estimate are taken from the first calculation, so those aren't checked.", "levels_above_valence_band": {"(0/−1)": {"VASP_eV": 0.97, "dft_eV": 0.98, "difference_as_percent_of_the_gap": 0.1}, "(−1/−2)": {"VASP_eV": 1.51, "dft_eV": 1.5, "difference_as_percent_of_the_gap": -0.4}}, "formation_energy_from_the_elements_in_mid_gap": {"VASP_eV": 7.3, "dft_eV": 7.26, "difference_as_percent": -0.6}, "search_by_charge": {"+2": "It found no state more than 0.05 eV lower.", "+1": "It found no state more than 0.05 eV lower.", "0": "It found no state more than 0.05 eV lower.", "−1": "It found no state more than 0.05 eV lower.", "−2": "It found no state more than 0.05 eV lower."}}, "g0w0": {"method": "Our DFT code ran G₀W₀ from r²SCAN, without spin–orbit coupling, on the host's own cell, with a k-mesh of 5×5×5, and on the defect's closed shells, with the supercell's 54 sites and one k-point. A closed shell's quasiparticle gives the level with the atoms held, and our own code corrects that for the cell's size, taking its charge as a point. VASP's energy of the relaxation that follows is added where an electron leaves, and subtracted where one arrives. A level that takes several electrons at once is the mean of its steps. These levels weren't converged in the cell's size or checked against measurements, and a d or f level can depend strongly on the functional from which G₀W₀ starts.", "host's_gap_eV": 2.01, "levels": {"(0/−1)": {"r²SCAN's_level_as_percent_of_HSE06's_gap": 53, "G₀W₀'s_level_above_its_valence_band_eV": 1.17, "as_percent_of_its_gap": 58, "steps": [{"from_charge": 0, "to_charge": -1, "G₀W₀'s_level_with_the_atoms_held_eV": 1.81, "r²SCAN's_relaxation_energy_eV": 0.19, "change_in_a_larger_supercell_eV": -0.46}]}, "(−1/−2)": {"r²SCAN's_level_as_percent_of_HSE06's_gap": 83, "G₀W₀'s_level_above_its_valence_band_eV": 1.71, "as_percent_of_its_gap": 85, "steps": [{"from_charge": -2, "to_charge": -1, "G₀W₀'s_level_with_the_atoms_held_eV": 1.96, "r²SCAN's_relaxation_energy_eV": 0.18, "change_in_a_larger_supercell_eV": -0.44}]}}}}, "HSE06": {"method": {"name": "HSE06 supercell at one k-point, with the atoms relaxed from where r²SCAN left them after a search in PBEsol, and corrected for its size, with r²SCAN's changes of energy in a larger supercell of 128 atoms at four k-points", "program": "Our DFT code, after the semilocal runs in VASP 6.6.1, with our own scripts for the search, the relaxations and the size correction", "known_error": "As it's run here, against 18 measured levels of s and p elements on a site (13 in Si or Ge), this method was 0.08 eV off on average, or 9% of the gap (36% at worst), and mostly too high, where guessing mid-gap is 32% off. That passed our mark. The tests of the method as it's run here weren't blind: the calculation, and our rules for which values count, were refined after results on those cases had been seen, though nothing was fitted to them."}, "values": {"host_band_gap_eV": 1.83, "stable_charges": [1, 0, -1, -2], "transition_levels": [{"charges": "+1/0", "above_valence_band_eV": 0.36, "below_conduction_band_eV": 1.46}, {"charges": "0/-1", "above_valence_band_eV": 0.94, "below_conduction_band_eV": 0.89}, {"charges": "-1/-2", "above_valence_band_eV": 1.44, "below_conduction_band_eV": 0.39}], "capture_of_a_carrier": {"check_of_the_relaxation_energy": {"method": "r²SCAN in VASP, on its own structures, corrected for each cell's size", "in_the_first_supercell_at_one_k_point_eV": 0.2, "in_128_atoms_with_four_k_points_eV": 0.08, "note": "If the defect's level is nearly degenerate, those four can hide a real Jahn–Teller distortion, and that cell's value may itself be too low."}, "doubt": "In r²SCAN a larger supercell with four k-points makes the relaxation energy 60% lower. If the defect's level is nearly degenerate, those four can hide a real Jahn–Teller distortion, and that cell's value may itself be too low. Neither cell's value is known to be right. This capture's own is the first cell's, so it and the distance, Huang–Rhys factor, barrier and emission that go with it can't be trusted. The zero-phonon line doesn't depend on it.", "charge_before": -1, "captures": "hole", "zero_phonon_line_eV": 0.94, "relaxation_energy_eV": 0.2, "mean_phonon_energy_meV": 42, "huang_rhys_factor": null, "classical_barrier_to_nonradiative_capture_eV": null, "emission_peak_if_radiative_eV": null, "emission_width_at_300_K_eV": null}}}, "DD-RSH-CAM": {"method": {"name": "DD-RSH-CAM supercell at one k-point, with the atoms relaxed from where r²SCAN left them after a search in PBEsol, and corrected for its size, with r²SCAN's changes of energy in a larger supercell of 128 atoms at four k-points", "program": "Our DFT code, after the semilocal runs in VASP 6.6.1, with our own scripts for the search, the relaxations and the size correction", "known_error": "As it's run here, against 16 measured levels of s and p elements on a site (13 in Si or Ge), this method was 0.10 eV off on average, or 10% of the gap (42% at worst), and mostly too high, where guessing mid-gap is 31% off. That passed our mark. It gave no value for 2 more. The tests of the method as it's run here weren't blind: the calculation, and our rules for which values count, were refined after results on those cases had been seen, though nothing was fitted to them."}, "values": {"host_band_gap_eV": 1.79, "stable_charges": [2, 1, 0, -1, -2], "transition_levels": [{"charges": "+2/+1", "above_valence_band_eV": 0.03, "below_conduction_band_eV": 1.76}, {"charges": "+1/0", "above_valence_band_eV": 0.4, "below_conduction_band_eV": 1.4}, {"charges": "0/-1", "above_valence_band_eV": 0.93, "below_conduction_band_eV": 0.86}, {"charges": "-1/-2", "above_valence_band_eV": 1.42, "below_conduction_band_eV": 0.37}], "capture_of_a_carrier": {"check_of_the_relaxation_energy": {"method": "r²SCAN in VASP, on its own structures, corrected for each cell's size", "in_the_first_supercell_at_one_k_point_eV": 0.2, "in_128_atoms_with_four_k_points_eV": 0.08, "note": "If the defect's level is nearly degenerate, those four can hide a real Jahn–Teller distortion, and that cell's value may itself be too low."}, "doubt": "In r²SCAN a larger supercell with four k-points makes the relaxation energy 60% lower. If the defect's level is nearly degenerate, those four can hide a real Jahn–Teller distortion, and that cell's value may itself be too low. Neither cell's value is known to be right. This capture's own is the first cell's, so it and the distance, Huang–Rhys factor, barrier and emission that go with it can't be trusted. The zero-phonon line doesn't depend on it.", "charge_before": -1, "captures": "hole", "zero_phonon_line_eV": 0.93, "relaxation_energy_eV": 0.21, "mean_phonon_energy_meV": 40, "huang_rhys_factor": null, "classical_barrier_to_nonradiative_capture_eV": null, "emission_peak_if_radiative_eV": null, "emission_width_at_300_K_eV": null}}}}, "agreement": "The functionals r²SCAN, HSE06 and DD-RSH-CAM agree that this defect can turn positive (a donor level) or negative (an acceptor level), but not on its charges: in r²SCAN and HSE06 it is stable at a charge of +1, 0, −1 and −2; in DD-RSH-CAM at +2, +1, 0, −1 and −2. A level counts here however deep it is, and needn't dope the crystal. In r²SCAN a state at a disputed charge isn't counted, so that difference may not be real. Further charges may be stable in r²SCAN. Of the levels that can be compared, (−1/−2) differs most: r²SCAN, HSE06 and DD-RSH-CAM put it 83%, 79% and 79% of the way up their gaps, and differ by 4% of the gap. Levels that aren't settled in r²SCAN are left out of this comparison, and may differ more. These results aren't independent: the hybrids start from r²SCAN's structures and spins, or from each other's, and try no other charge, and r²SCAN takes HSE06's band edges.", "formation_energy_from_the_elements_in_mid_gap": {"about": "The guest comes from its element at 0 K, and any atom that it replaces returns to its own, so no compound limits their chemical potentials. The Fermi level is in the middle of HSE06's gap, and each method has its own lowest charge there. The elements have r²SCAN's structures and magnetic orders in each method, but for weak moments and moves worth under 0.05 eV, and any change that r²SCAN found in a larger supercell is added in each. Unless it's noted otherwise, the r²SCAN and rev-vdW-DF2 values are VASP's, shifted by our DFT code's difference from it on single points in r²SCAN. The HSE06 value comes from the same code and supercells as its levels, with no dispersion forces. The rev-vdW-DF2 value comes from single points in VASP on r²SCAN's structures and spins, at each charge within 0.5 eV of the lowest in r²SCAN. HSE06's and rev-vdW-DF2's formation energies haven't been checked against measurements.", "r²SCAN": {"program": "VASP, shifted towards our DFT code", "charge": 0, "energy_eV": 7.26}, "HSE06": {"program": "our DFT code", "charge": 0, "energy_eV": 7.59, "by_charge_with_fermi_level_at_valence_band_top_eV": {"+1": 7.23, "0": 7.59, "−1": 8.54, "−2": 9.98}}, "rev-vdW-DF2": {"program": "VASP, shifted towards our DFT code", "charge": 0, "energy_eV": 6.81}, "agreement": {"on_the_sign": "they agree", "spread_eV": 0.78, "spread_as_percent_of_the_mean_size": 11}}, "explaining_quantities": {"about": "These are for the first supercell, and the charges that came out stable, except those whose energy is only an estimate. Each functional relaxes from the last one's structure, and stops once it's predicted to gain under 8 meV more (16 in r²SCAN, after its first step), so distances may be a few hundredths of an Å off its own minimum, or still the last one's. One k-point can split bonds that should be equal, by as much as 6% for a soft centre in a narrow gap, and so a splitting of that size doesn't show a real distortion. A guest's move off its site may be false too. Orbitals are Kohn–Sham ones at the supercell's one k-point, which misses the band edges, and count from that functional's own valence-band top with no correction for the cell's charge, so they aren't transition levels. The nearest atoms needn't all be bonded.", "host_band_edges_on_r²SCAN's_structure_with_the_mean_potentials_aligned": {"r²SCAN": {"valence_band_top_eV": 0.0, "conduction_band_bottom_eV": 1.37}, "HSE06": {"valence_band_top_eV": -0.3, "conduction_band_bottom_eV": 1.52}}, "host_static_permittivity_in_r²SCAN_principal_values": [9.4, 9.4, 9.4], "r²SCAN": {"moments_and_shares": "within VASP's atomic spheres", "nearest_atoms_of_the_replaced_atom_Å": {"As": [2.07, 2.07, 2.08, 2.08]}, "by_charge": {"+2": {"is_settled": false, "no_atom_moved_in_this_functional": true, "nearest_atoms_Å": {"As": [2.55, 2.58, 2.58, 2.87, 3.17], "B": [2.75, 2.78, 2.79]}, "guest_off_its_site_Å": 0.92, "largest_move_of_a_host_atom_Å": 0.67, "the_cell's_moment_μB": 0, "highest_filled_orbital": {"eV": -0.37, "percent_on_the_guest": 8}, "lowest_empty_orbital": {"eV": 0.36, "percent_on_the_guest": 8}}, "+1": {"is_settled": false, "no_atom_moved_in_this_functional": true, "nearest_atoms_Å": {"As": [2.43, 2.44, 2.79, 2.79, 3.04], "B": [2.85, 2.85, 2.85, 2.86]}, "guest_off_its_site_Å": 1.01, "largest_move_of_a_host_atom_Å": 0.76, "the_cell's_moment_μB": 1, "moment_on_the_guest_μB": 0.05, "highest_filled_orbital": {"eV": -0.16, "percent_on_the_guest": 9}, "lowest_empty_orbital": {"eV": 0.19, "percent_on_the_guest": 8}}, "0": {"nearest_atoms_Å": {"As": [2.43, 2.43, 2.76, 2.76, 3.02, 3.02], "B": [2.85, 2.85, 2.85, 2.85]}, "guest_off_its_site_Å": 1.01, "largest_move_of_a_host_atom_Å": 0.75, "the_cell's_moment_μB": 0, "highest_filled_orbital": {"eV": 0.1, "percent_on_the_guest": 9}, "lowest_empty_orbital": {"eV": 1.15, "percent_on_the_guest": 4}}, "-1": {"nearest_atoms_Å": {"As": [2.5, 2.5, 2.76, 2.76, 3.05, 3.05], "B": [2.85, 2.85, 2.86, 2.86]}, "guest_off_its_site_Å": 1.01, "largest_move_of_a_host_atom_Å": 0.84, "the_cell's_moment_μB": 1, "moment_on_the_guest_μB": 0.01, "highest_filled_orbital": {"eV": 0.79, "percent_on_the_guest": 4}, "lowest_empty_orbital": {"eV": 1.34, "percent_on_the_guest": 4}}, "-2": {"nearest_atoms_Å": {"As": [2.56, 2.57, 2.75, 2.75, 3.09, 3.09], "B": [2.85, 2.86, 2.86, 2.86]}, "guest_off_its_site_Å": 0.99, "largest_move_of_a_host_atom_Å": 0.92, "the_cell's_moment_μB": 0, "highest_filled_orbital": {"eV": 0.96, "percent_on_the_guest": 3}, "lowest_empty_orbital": {"eV": 2.0, "percent_on_the_guest": 1}}}}, "HSE06": {"moments_and_shares": "Hirshfeld's and Voronoi's, in our DFT code", "nearest_atoms_of_the_replaced_atom_Å": {"As": [2.07, 2.07, 2.08, 2.08]}, "by_charge": {"+1": {"nearest_atoms_Å": {"As": [2.43, 2.44, 2.81, 2.81], "B": [2.86, 2.86, 2.86, 2.86]}, "guest_off_its_site_Å": 0.99, "largest_move_of_a_host_atom_Å": 0.76, "the_cell's_moment_μB": 1, "moment_on_the_guest_μB": 0.06, "highest_filled_orbital": {"eV": -0.08, "percent_on_the_guest": 6}, "lowest_empty_orbital": {"eV": 0.65, "percent_on_the_guest": 6}}, "0": {"no_atom_moved_in_this_functional": true, "nearest_atoms_Å": {"As": [2.43, 2.43, 2.76, 2.76, 3.02, 3.02], "B": [2.85, 2.85, 2.85, 2.85]}, "guest_off_its_site_Å": 1.01, "largest_move_of_a_host_atom_Å": 0.75, "the_cell's_moment_μB": 0, "highest_filled_orbital": {"eV": 0.12, "percent_on_the_guest": 6}, "lowest_empty_orbital": {"eV": 1.63, "percent_on_the_guest": 3}}, "-1": {"no_atom_moved_in_this_functional": true, "nearest_atoms_Å": {"As": [2.5, 2.5, 2.76, 2.76, 3.05, 3.05], "B": [2.85, 2.85, 2.86, 2.86]}, "guest_off_its_site_Å": 1.01, "largest_move_of_a_host_atom_Å": 0.84, "the_cell's_moment_μB": 1, "moment_on_the_guest_μB": 0.02, "highest_filled_orbital": {"eV": 0.86, "percent_on_the_guest": 2}, "lowest_empty_orbital": {"eV": 1.78, "percent_on_the_guest": 2}}, "-2": {"nearest_atoms_Å": {"As": [2.57, 2.59, 2.75, 2.76, 3.09, 3.09], "B": [2.86, 2.86, 2.86, 2.87]}, "guest_off_its_site_Å": 0.99, "largest_move_of_a_host_atom_Å": 0.94, "the_cell's_moment_μB": 0, "highest_filled_orbital": {"eV": 0.97, "percent_on_the_guest": 2}, "lowest_empty_orbital": {"eV": 2.49, "percent_on_the_guest": 0}}}}, "DD-RSH-CAM": {"moments_and_shares": "Hirshfeld's and Voronoi's, in our DFT code", "nearest_atoms_of_the_replaced_atom_Å": {"As": [2.07, 2.07, 2.08, 2.08]}, "by_charge": {"+2": {"nearest_atoms_Å": {"As": [2.56, 2.59, 2.59, 2.88, 3.18], "B": [2.75, 2.78, 2.79]}, "guest_off_its_site_Å": 0.91, "largest_move_of_a_host_atom_Å": 0.67, "the_cell's_moment_μB": 0, "highest_filled_orbital": {"eV": -0.32, "percent_on_the_guest": 6}, "lowest_empty_orbital": {"eV": 0.89, "percent_on_the_guest": 5}}, "+1": {"nearest_atoms_Å": {"As": [2.44, 2.44, 2.81, 2.81], "B": [2.85, 2.86, 2.86, 2.86]}, "guest_off_its_site_Å": 1.0, "largest_move_of_a_host_atom_Å": 0.76, "the_cell's_moment_μB": 1, "moment_on_the_guest_μB": 0.06, "highest_filled_orbital": {"eV": -0.1, "percent_on_the_guest": 6}, "lowest_empty_orbital": {"eV": 0.72, "percent_on_the_guest": 6}}, "0": {"nearest_atoms_Å": {"As": [2.44, 2.44, 2.77, 2.77, 3.01, 3.01], "B": [2.84, 2.84, 2.84, 2.85]}, "guest_off_its_site_Å": 1.03, "largest_move_of_a_host_atom_Å": 0.77, "the_cell's_moment_μB": 0, "highest_filled_orbital": {"eV": 0.12, "percent_on_the_guest": 6}, "lowest_empty_orbital": {"eV": 1.65, "percent_on_the_guest": 2}}, "-1": {"nearest_atoms_Å": {"As": [2.51, 2.51, 2.75, 2.75, 3.06, 3.06], "B": [2.85, 2.85, 2.85, 2.86]}, "guest_off_its_site_Å": 1.01, "largest_move_of_a_host_atom_Å": 0.85, "the_cell's_moment_μB": 1, "moment_on_the_guest_μB": 0.02, "highest_filled_orbital": {"eV": 0.78, "percent_on_the_guest": 2}, "lowest_empty_orbital": {"eV": 1.76, "percent_on_the_guest": 2}}, "-2": {"nearest_atoms_Å": {"As": [2.57, 2.59, 2.76, 2.76, 3.08, 3.09], "B": [2.85, 2.85, 2.85, 2.86]}, "guest_off_its_site_Å": 1.0, "largest_move_of_a_host_atom_Å": 0.94, "the_cell's_moment_μB": 0, "highest_filled_orbital": {"eV": 0.91, "percent_on_the_guest": 2}, "lowest_empty_orbital": {"eV": 2.45, "percent_on_the_guest": 0}}}}}, "structure": {"host": {"relaxed_in": "r²SCAN", "relaxed_by": "our DFT code", "cell": {"a": 4.784}, "sites": [["B", "4a", 0, 0, 0], ["As", "4c", 0.25, 0.25, 0.25]], "starting_structure": "a measured one from the Crystallography Open Database"}, "defect_in_r²SCAN": {"supercell_vectors_Å": [[-7.177, 0.0, 7.177], [0.0, 7.177, 7.177], [-7.177, 7.177, 0.0]], "the_16_nearest_atoms_from_the_guest_by_charge_Å": {"+2, not settled": [["As", 2.14, 0.93, 1.04], ["As", -1.06, 0.97, -2.14], ["As", -0.98, -2.17, 0.99], ["B", 0.54, 1.88, 1.93], ["B", -1.96, 1.89, -0.54], ["B", -1.93, -0.6, 1.92], ["As", 1.62, -1.69, -1.66], ["As", -0.68, 3.02, 0.67], ["As", -0.67, 0.6, 3.07], ["As", -3.09, 0.61, 0.67], ["B", 0.56, 1.81, -2.93], ["B", 2.94, 1.82, -0.56], ["B", -1.89, -0.66, -2.93], ["B", 2.94, -0.65, 1.9], ["B", 0.57, -3.0, 1.9], ["B", -1.89, -3.01, -0.57]], "+1, not settled": [["As", 1.69, 1.68, 0.49], ["As", -1.68, -1.69, 0.49], ["As", -1.16, 1.15, -2.26], ["As", 1.16, -1.17, -2.25], ["B", -2.47, -0.04, 1.42], ["B", 0.04, 2.47, 1.42], ["B", 2.47, 0.03, 1.42], ["B", -0.03, -2.48, 1.42], ["As", -1.17, 1.17, 2.55], ["As", 1.18, -1.18, 2.55], ["B", -2.35, 2.35, -1.03], ["B", 2.36, -2.36, -1.03], ["B", 2.45, 2.43, -1.15], ["B", -2.44, -2.45, -1.14], ["As", -1.17, 3.58, 0.16], ["As", -3.58, 1.17, 0.16]], "0": [["As", 1.69, 1.69, 0.45], ["As", -1.69, -1.69, 0.45], ["As", -1.17, 1.16, -2.21], ["As", 1.17, -1.17, -2.21], ["B", 0.04, 2.48, 1.4], ["B", 2.48, 0.04, 1.41], ["B", -2.48, -0.04, 1.41], ["B", -0.04, -2.49, 1.4], ["As", -1.18, 1.17, 2.52], ["As", 1.17, -1.18, 2.52], ["B", -2.37, 2.37, -1.06], ["B", 2.37, -2.38, -1.06], ["B", 2.43, 2.43, -1.18], ["B", -2.44, -2.44, -1.17], ["B", 0.0, -0.01, 3.75], ["As", -1.19, 3.58, 0.15]], "-1": [["As", -1.72, -1.72, 0.56], ["As", 1.72, 1.72, 0.56], ["As", 1.17, -1.17, -2.21], ["As", -1.17, 1.17, -2.21], ["B", -2.47, -0.02, 1.43], ["B", 2.47, 0.01, 1.43], ["B", 0.02, 2.47, 1.43], ["B", -0.02, -2.47, 1.43], ["As", -1.19, 1.19, 2.55], ["As", 1.19, -1.19, 2.55], ["B", -2.37, 2.37, -1.05], ["B", 2.37, -2.37, -1.05], ["B", 2.42, 2.42, -1.14], ["B", -2.42, -2.42, -1.14], ["B", 0.0, 0.0, 3.77], ["As", -3.58, 1.19, 0.16]], "-2": [["As", -1.74, -1.75, 0.67], ["As", 1.76, 1.75, 0.67], ["As", -1.16, 1.17, -2.2], ["As", 1.18, -1.17, -2.2], ["B", -2.45, 0.01, 1.46], ["B", 0.02, -2.46, 1.46], ["B", 0.0, 2.46, 1.46], ["B", 2.46, -0.01, 1.46], ["As", -1.19, 1.2, 2.58], ["As", 1.2, -1.2, 2.58], ["B", -2.37, 2.38, -1.04], ["B", 2.38, -2.38, -1.04], ["B", -2.39, -2.4, -1.11], ["B", 2.41, 2.41, -1.11], ["As", -3.57, 1.19, 0.18], ["As", -1.18, 3.58, 0.18]]}}}, "notes": {"on all the methods": ["Charges from +2 to −2 were calculated, in a supercell of 54 atoms whose images lie 10.1 Å apart. There, at one mean-value k-point, away from Γ, VASP relaxed 67 defect structures with PBEsol, and then, with r²SCAN, the best at each charge that the defect held. A relaxation stops, often at its first step in the second functional, once it is predicted to gain under 4 meV more in the first or 8 meV in the second (16 after its first step), and that gain is counted. One that runs out of steps may have up to 50 meV left. The size correction (after Kumagai and Oba) uses a static permittivity of 9.4. Of the structures in PBEsol, 44 began from random distortions, at charges of +2, +1, 0, −1 and −2. Where PBEsol left other forms near the best there, the lowest few were relaxed in r²SCAN too. Last, four in PBEsol began from the best structure of a nearby charge. That stage found no clearly lower state that is counted.", "At a charge of +1 and 0 the larger supercell changed the energy by far more than is usual, so the two cells may have relaxed to different structures, and the energies and levels there are less sure. The capture's numbers may then be far off, since its energy includes that change, and its relaxation is the first cell's.", "Only the nearest neighbours are listed, so longer bonds may be left out.", "Every value leaves out spin–orbit coupling, which in r²SCAN narrows the host's gap by 0.07 eV (5%).", "The host was relaxed with its symmetry kept. On a coarser k-mesh that both codes took, VASP's gap with the supercell's PAW files differs from our DFT code's in HSE06 by +0.004 eV (+0.2%), and in DD-RSH-CAM by +0.047 eV (+2.6%). The conduction-band bottom is set by our DFT code's gap, so depths below it from VASP's cells would change by as much against VASP's own.", "DD-RSH-CAM's share of exact exchange comes from the electronic permittivity in r²SCAN, and wasn't made self-consistent. Fitted to the screening in the random-phase approximation on r²SCAN's bands, its inverse range is 1.37 Å⁻¹.", "The search can still miss a lower structure. In 91 settled defects of a random sample, twelve further random starting structures at each charge that they held lowered the least energy at some Fermi level by over 0.1 eV in 11, in r²SCAN's first supercell. The median of those falls was 0.4 eV (17% of the gap), and the largest 1.9 eV. Counting unstable charges too, 27 of 424 states fell by over 0.1 eV. This record's values include no such further random structures.", "To scale any error here, 0.1 eV is 5.5% of this crystal's gap in HSE06. The tests and other runs of ours that the methods' notes cite mostly used earlier builds of the programs."], "on r²SCAN": ["Aligned by the mean electrostatic potential, HSE06's valence-band top lies 0.30 eV below r²SCAN's, and its conduction-band bottom 0.15 eV above r²SCAN's, whose gap is 1.37 eV with the supercell's settings. Unless it is said below, a deep level stays put while those edges move, so its depth changes by that edge's shift.", "With r²SCAN, VASP also relaxed the states that are stable or nearly so in a larger supercell, of 128 atoms whose images lie 13.5 Å apart, and corrected them likewise. That changed their energies by +0.39 eV at +2, +0.58 eV at +1, +0.75 eV at 0, +0.29 eV at −1 and −0.14 eV at −2. In that cell they and the perfect crystal were last relaxed with four k-points in place of one, which by itself changed their energies by up to 0.25 eV. The results include those changes, while the structures and the relaxation that follows a capture are the first cell's. Any other charge takes the change of the nearest one that was repeated. Counting from the valence-band top, the first cell alone gave (+1/0) at 0.26 eV; (0/−1) at 1.43 eV. Not all of that is settled. A still larger cell might move (+2/+1), (+1/0), (0/−1), (−1/−2) and the formation energy by up to as much again, either way.", "It isn't clear whether one of its orbitals shifts with a band edge from r²SCAN to HSE06, which leaves its donor level (between 1.40 and 1.70 eV below the conduction-band bottom) and its level (+2/+1) unsettled.", "At a charge of −2, it has 6 As at 2.56 to 3.09 Å and 4 B at 2.86 Å, where B had 4 As at 2.07 Å, and lies 1.0 Å off the site, and 2 As atoms have moved 0.9 Å away from the defect's site, and two As have formed a bond of 2.65 Å. At a charge of −1, with one unpaired electron and 66% of the atoms' spin on two As and two B, it has 6 As at 2.50 to 3.05 Å and 4 B at 2.85 Å, where B had 4 As at 2.07 Å, and lies 1.0 Å off the site, and 2 As atoms have moved 0.8 Å away from the defect's site, and two As have formed a bond of 2.66 Å. At a charge of 0, it has 4 As at 2.43 to 2.76 Å and 4 B at 2.85 Å, where B had 4 As at 2.07 Å, and lies 1.0 Å off the site, and 2 As atoms have moved 0.7 to 0.8 Å away from the defect's site, and two As have formed a bond of 2.69 Å. At a charge of +1, with one unpaired electron and 61% of the atoms' spin on four As and one K, it has 4 As at 2.43 to 2.79 Å and 4 B at 2.85 Å, where B had 4 As at 2.07 Å, and lies 1.0 Å off the site, and 2 As atoms have moved 0.8 Å away from the defect's site, and two As have formed a bond of 2.70 Å. At a charge of +2, it has 4 As at 2.55 to 2.87 Å and 3 B at 2.75 to 2.79 Å, where B had 4 As at 2.07 Å, and lies 0.9 Å off the site, and two As have formed a bond of 2.81 Å.", "These energies put the crystal 23 meV per atom above its competing phases of other formulas, which is within the functional's error, so it is taken as level with them, which narrows the chemical potentials' range or fixes them.", "At a charge of −1 the defect can capture a hole from the valence-band top, which frees 0.97 eV. The atoms then move, by 1.7 amu^½ Å in mass-weighted distance, and give 0.20 eV to phonons. By the forces that set off that motion, the phonons' mean energy is 40 meV. Any error in HSE06's gap passes into these energies. In our tests of an earlier version of this method in GaN, emission peaks were 0.15 to 0.9 eV too low, or 4 to 26% of its gap. In r²SCAN a larger supercell with four k-points makes the relaxation energy 60% lower. If the defect's level is nearly degenerate, those four can hide a real Jahn–Teller distortion, and that cell's value may itself be too low. Neither cell's value is known to be right. This capture's own is the first cell's, so it and the distance, Huang–Rhys factor, barrier and emission that go with it can't be trusted. The zero-phonon line doesn't depend on it.", "The energy at a charge of +2 turns on whether one of its orbitals shifts with a band edge from r²SCAN to HSE06, so neither that nor its levels are settled. Whether a charge more positive than +1 is stable isn't known, since that turns on an energy that this method can't give.", "These numbers aren't settled, and are only for information. With the Fermi level at the valence-band top, the formation energy came out at 8.29 eV at a charge of +2 and 8.32 eV at +1. Counted from the valence-band top, the runs put the level (+2/+1) at 0.04 eV and the level (+1/0) at 0.43 eV.", "The supercell's shape and volume were held, and the strain around this K reaches its images, so the formation energies may be too high or too low.", "The chemical potentials rest on energies at 0 K in r²SCAN, by our DFT code, of the elements, the host and any competing phases, each relaxed within its symmetry and searched for lower magnetic states in small cells. Those phases were picked from lists of known and predicted crystals by earlier calculations and learned potentials' estimates, so one may have been missed. Unmeasured cells that seem to be only the host with a little of the guest weren't counted.", "The potentials depend on a compound of which our lists have no measured structure. If it isn't really so stable, the defect would usually cost less.", "This K has no valence electron left to give once the defect's charge is −2, so at 0 and +2 the further holes are on the host's atoms."], "on HSE06": ["Our DFT code then relaxed the perfect cell and five of the defect's structures in HSE06, on the same lattice. The perfect cell's atoms hardly moved. The valence-band top is the perfect cell's highest level, moved by HSE06's step from its k-point to the true top, and the gap of 1.8 eV is HSE06's by our DFT code.", "At each structure's end our DFT code searched for a lower electronic state, with the net spin free. The atoms were held in that search, so it can miss a state that is lower only once they have moved. For the states that count it found none more than 0.03 eV lower.", "With r²SCAN, VASP also relaxed the states that are stable or nearly so in a larger supercell, of 128 atoms whose images lie 13.5 Å apart, and corrected them likewise. That changed their energies by +0.39 eV at +2, +0.58 eV at +1, +0.75 eV at 0, +0.29 eV at −1 and −0.14 eV at −2. In that cell they and the perfect crystal were last relaxed with four k-points in place of one, which by itself changed their energies by up to 0.25 eV. HSE06 wasn't run in that cell, and its energies at those charges are given the same changes. A still larger cell might move a level by up to as much again, either way. Any other charge takes the change of the nearest one that was repeated.", "As the Fermi level rises through the gap, the defect's charge goes from +1 to 0, then −1, then −2. (+1/0) lies 0.36 eV above the valence-band top and 1.46 eV below the conduction-band bottom. (0/−1) lies 0.94 eV above the valence-band top and 0.89 eV below the conduction-band bottom. (−1/−2) lies 1.44 eV above the valence-band top and 0.39 eV below the conduction-band bottom.", "Counting from the valence-band top, the study from r²SCAN's energies, in the same gap, has (+2/+1) at 0.04 eV; (+1/0) at 0.43 eV; (0/−1) at 0.97 eV; (−1/−2) at 1.51 eV. Not all of that study's levels are settled.", "At a charge of −2, it has 6 As at 2.57 to 3.09 Å and 4 B at 2.86 Å, where B had 4 As at 2.07 Å, and lies 1.0 Å off the site, and 2 As atoms have moved 0.9 Å away from the defect's site, and two As have formed a bond of 2.65 Å. At a charge of −1, with one unpaired electron and 57% of the atoms' spin on three As and two B, it has 6 As at 2.50 to 3.05 Å and 4 B at 2.85 Å, where B had 4 As at 2.07 Å, and lies 1.0 Å off the site, and 2 As atoms have moved 0.8 Å away from the defect's site, and two As have formed a bond of 2.66 Å. At a charge of 0, it has 4 As at 2.43 to 2.76 Å and 4 B at 2.85 Å, where B had 4 As at 2.07 Å, and lies 1.0 Å off the site, and 2 As atoms have moved 0.7 to 0.8 Å away from the defect's site, and two As have formed a bond of 2.69 Å. At a charge of +1, with one unpaired electron and 37% of the atoms' spin on two As, it has 4 As at 2.43 to 2.81 Å and 4 B at 2.86 Å, where B had 4 As at 2.07 Å, and lies 1.0 Å off the site, and 2 As atoms have moved 0.8 Å away from the defect's site, and two As have formed a bond of 2.70 Å.", "At a charge of +2 it can rearrange, but the best such structure that was found misses being stable by 0.01 eV where it comes nearest: it has 4 As at 2.56 to 2.89 Å and 3 B at 2.76 to 2.79 Å, where B had 4 As at 2.07 Å, and lies 0.9 Å off the site, and two As have formed a bond of 2.82 Å.", "The defect's own relaxation in HSE06 gained 0.01 eV at +2, 0.01 eV at +1, 0.00 eV at 0, 0.00 eV at −1 and 0.00 eV at −2.", "At a charge of −1 the defect can capture a hole from the valence-band top, which frees 0.94 eV. The atoms then move, by 1.7 amu^½ Å in mass-weighted distance, and give 0.20 eV to phonons. By the forces that set off that motion, the phonons' mean energy is 42 meV. Any error in HSE06's gap passes into these energies. This hybrid's light, as it's calculated here, wasn't checked against measurement. In r²SCAN a larger supercell with four k-points makes the relaxation energy 60% lower. If the defect's level is nearly degenerate, those four can hide a real Jahn–Teller distortion, and that cell's value may itself be too low. Neither cell's value is known to be right. This capture's own is the first cell's, so it and the distance, Huang–Rhys factor, barrier and emission that go with it can't be trusted. The zero-phonon line doesn't depend on it.", "This K has no valence electron left to give once the defect's charge is −2, so at 0 the further holes are on the host's atoms."], "on DD-RSH-CAM": ["Our DFT code then relaxed the perfect cell and five of the defect's structures in DD-RSH-CAM, on the same lattice. The perfect cell's atoms hardly moved. The valence-band top is the perfect cell's highest level, moved by DD-RSH-CAM's step from its k-point to the true top, and the gap of 1.8 eV is DD-RSH-CAM's by our DFT code. DD-RSH-CAM's share of exact exchange falls from 100% at short range to 11% at long range, which is the inverse of the crystal's electronic permittivity, and is half way between at 0.3 Å.", "At each structure's end our DFT code searched for a lower electronic state, with the net spin free. The atoms were held in that search, so it can miss a state that is lower only once they have moved. For the states that count it found none more than 0.03 eV lower.", "With r²SCAN, VASP also relaxed the states that are stable or nearly so in a larger supercell, of 128 atoms whose images lie 13.5 Å apart, and corrected them likewise. That changed their energies by +0.39 eV at +2, +0.58 eV at +1, +0.75 eV at 0, +0.29 eV at −1 and −0.14 eV at −2. In that cell they and the perfect crystal were last relaxed with four k-points in place of one, which by itself changed their energies by up to 0.25 eV. DD-RSH-CAM wasn't run in that cell, and its energies at those charges are given the same changes. A still larger cell might move a level by up to as much again, either way. Any other charge takes the change of the nearest one that was repeated.", "As the Fermi level rises through the gap, the defect's charge goes from +2 to +1, then 0, then −1, then −2. (+2/+1) lies 0.03 eV above the valence-band top and 1.76 eV below the conduction-band bottom. (+1/0) lies 0.40 eV above the valence-band top and 1.40 eV below the conduction-band bottom. (0/−1) lies 0.93 eV above the valence-band top and 0.86 eV below the conduction-band bottom. (−1/−2) lies 1.42 eV above the valence-band top and 0.37 eV below the conduction-band bottom.", "Counting from the valence-band top, the study from r²SCAN's energies, in HSE06's gap of 1.8 eV, has (+2/+1) at 0.04 eV; (+1/0) at 0.43 eV; (0/−1) at 0.97 eV; (−1/−2) at 1.51 eV. That puts (+2/+1) 1.79 eV, (+1/0) 1.40 eV, (0/−1) 0.85 eV and (−1/−2) 0.32 eV below HSE06's conduction-band bottom. Not all of that study's levels are settled.", "At a charge of −2, it has 6 As at 2.57 to 3.09 Å and 4 B at 2.85 Å, where B had 4 As at 2.07 Å, and lies 1.0 Å off the site, and 2 As atoms have moved 0.9 Å away from the defect's site, and two As have formed a bond of 2.64 Å. At a charge of −1, with one unpaired electron and 56% of the atoms' spin on three As and two B, it has 6 As at 2.51 to 3.06 Å and 4 B at 2.85 Å, where B had 4 As at 2.07 Å, and lies 1.0 Å off the site, and 2 As atoms have moved 0.8 Å away from the defect's site, and two As have formed a bond of 2.66 Å. At a charge of 0, it has 4 As at 2.44 to 2.77 Å and 4 B at 2.84 Å, where B had 4 As at 2.07 Å, and lies 1.0 Å off the site, and 2 As atoms have moved 0.8 Å away from the defect's site, and two As have formed a bond of 2.68 Å. At a charge of +1, with one unpaired electron and 36% of the atoms' spin on two As, it has 4 As at 2.44 to 2.81 Å and 4 B at 2.86 Å, where B had 4 As at 2.07 Å, and lies 1.0 Å off the site, and 2 As atoms have moved 0.8 Å away from the defect's site, and two As have formed a bond of 2.70 Å. At a charge of +2, it has 4 As at 2.56 to 2.88 Å and 3 B at 2.75 to 2.79 Å, where B had 4 As at 2.07 Å, and lies 0.9 Å off the site, and two As have formed a bond of 2.82 Å.", "The defect's own relaxation in DD-RSH-CAM gained 0.01 eV at +2, 0.01 eV at +1, 0.00 eV at 0, 0.00 eV at −1 and 0.00 eV at −2.", "At a charge of −1 the defect can capture a hole from the valence-band top, which frees 0.93 eV. The atoms then move, by 1.7 amu^½ Å in mass-weighted distance, and give 0.21 eV to phonons. By the forces that set off that motion, the phonons' mean energy is 40 meV. Any error in DD-RSH-CAM's gap passes into these energies. This hybrid's light, as it's calculated here, wasn't checked against measurement. In r²SCAN a larger supercell with four k-points makes the relaxation energy 60% lower. If the defect's level is nearly degenerate, those four can hide a real Jahn–Teller distortion, and that cell's value may itself be too low. Neither cell's value is known to be right. This capture's own is the first cell's, so it and the distance, Huang–Rhys factor, barrier and emission that go with it can't be trusted. The zero-phonon line doesn't depend on it.", "That near the valence-band top, and at so high a charge, (+2/+1) may not lie in the gap at all, given the error of the correction for the cell's size.", "This K has no valence electron left to give once the defect's charge is −2, so at 0 and +2 the further holes are on the host's atoms."]}, "run_times": ["HSE06 single point, with a search for lower states, in our DFT code, 2 runs (54 atoms): 75 to 76 s each on 8 vCPUs (AMD EPYC, Intel Xeon).", "HSE06 relaxation, with a search for lower states, in our DFT code, 6 runs (54 atoms): 43 to 492 s each on 8 vCPUs (AMD EPYC, Intel Xeon).", "HSE06 band edges of the host in our DFT code (2 atoms): 4 s on 16 vCPUs (AMD EPYC).", "DD-RSH-CAM single point, with a search for lower states, in our DFT code, 2 runs (54 atoms): 85 to 178 s each on 8 vCPUs (AMD EPYC, Intel Xeon).", "DD-RSH-CAM relaxation, with a search for lower states, in our DFT code, 6 runs (54 atoms): 68 to 685 s each on 8 vCPUs (AMD EPYC, Intel Xeon).", "DD-RSH-CAM band edges of the host in our DFT code (2 atoms): 4 s on 16 vCPUs (AMD EPYC).", "HSE06 single point of a reference in our DFT code, 2 runs (1 to 12 atoms): 9 to 18 s each on 8 vCPUs (AMD EPYC).", "r²SCAN single point, with a search for lower states, in our DFT code, 6 runs (54 atoms): 36 to 198 s each on 8 vCPUs (AMD EPYC, Intel Xeon).", "r²SCAN single point of a reference in our DFT code, 2 runs (1 to 12 atoms): 3 to 6 s each on 8 vCPUs (AMD EPYC, Intel Xeon).", "G₀W₀ of the host in our DFT code (2 atoms): 21 s on 16 vCPUs (Intel Xeon).", "G₀W₀ of a doped supercell in our DFT code, 2 runs (54 atoms): 35 to 38 s each on 16 vCPUs (AMD EPYC)."]}